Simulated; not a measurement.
{"formula": "Ca3FeRhO6", "space_group": "R-3c", "property": "Bader charges", "method": {"name": "r²SCAN+U (U = 2.5 eV on Fe), with Bader's analysis of the density", "program": "our DFT code", "known_error": "In our tests on over 100 crystals, our DFT code's and VASP's mean charges of an element differed by 0.01 e in the median, and by about 0.3 e at most, in perchlorates, where our DFT code's match a calculation with all the electrons."}, "notes": ["A Bader charge is not an oxidation state: in a salt it's usually smaller, and in an alloy it also counts how the atoms share the space.", "Our own script averages the atoms' charges, and gives any maximum of the density on a bond between two like atoms of a non-metal or metalloid to those atoms.", "The remaining notes are on the crystal's structure and ground state.", "In our tests on oxides, the gap in r²SCAN with a U missed measured ones by 0.5 eV on average, and was about as often too wide as too narrow.", "r²SCAN+U can choose the wrong magnetic order, or give one to a crystal that really has none."], "structure": {"cell": {"a": 9.144, "c": 10.783}, "sites": [["Ca", "18e", 0.3691, 0, 0.25], ["Fe", "6a", 0, 0, 0.25], ["Rh", "6b", 0, 0, 0], ["O", "36f", 0.0204, 0.1785, 0.3792]], "relaxed_in": "r²SCAN+U (U = 2.5 eV on Fe)", "starting_structure": "a measured one from the Crystallography Open Database"}, "values": {"mean_charges_e": {"Ca": 1.58, "Fe": 1.77, "Rh": 1.23, "O": -1.29}, "mean_basin_volumes_Å3": {"Ca": 11.4, "Fe": 8.8, "Rh": 10.9, "O": 12.7}}, "ground_state": {"method": "r²SCAN+U", "program": "our DFT code", "energy_above_hull_meV_per_atom": 10, "magnetic_order": "antiferromagnetic"}, "run_times": {"this_property": ["Our DFT code, r²SCAN+U single point with Bader charges (44 atoms, 80 k-points, spin-polarised): 2.2 min on 16 vCPUs (AMD EPYC)."]}}